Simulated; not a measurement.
{"material": "amorphous SiO₂/largely crystalline HfO₂ with an oxide layer of 75% Mo and 25% Sc", "family": "dipole layers between amorphous silica and largely crystalline hafnia", "design": {"dopant": "Sc", "codopant": "Mo", "share": 75}, "added_cations_1e14_per_cm2": {"Mo": 5.44, "Sc": 1.81}, "method": "Learned potentials made this structure. NEP89 quenched the two films, and PET-MAD relaxed them, and then, with every mass set to 25 u, melted the middle of the stack at 5000 K, held it at 3200 K for 4.5 ps, cooled it to 1400 K in 9 ps and then to 100 K, and relaxed it. r²SCAN at 500 eV (PAW, Γ point, dipole correction) then relaxed it for up to 12 steps, towards 0.12 eV/Å. Atoms tagged 0 stayed where the potentials put them, and those tagged 2 moved as one body. The undoped stacks' and crystalline oxides' values were calculated beforehand in the DFT code, with the same PAW files. A threshold shift is the vacuum step of a blank, which is the same stack with a layer of HfO₂, less this stack's.", "check_against_measurements": "This method missed its check: for six elements, differences between mean shifts were 0.32 V off, where 0.25 was allowed and predicting no change gives 0.44. That supports a large change's direction, and not its size. The other quantities are unchecked. No measured shift was compared for Mo. Measured with Sc alone, in other stacks: −0.05 V for a whole film of its oxide, with fixed charge taken out (Adachi et al., ECS Transactions 11(4), 157, 2007).", "limits": "There is no silicon channel, gate metal or fixed charge, and the layer was put at the interface by hand. The potentials have no explicit long-range electrostatics. PET-MAD's energies favour large dipoles more than r²SCAN's do, so it probably exaggerates differences between layers. The slab's free faces can set its gap. The melt's height is fixed by an assumed volume for each oxide, which the added thickness mostly repeats.", "note": "This is one small glass. Its step scatters from glass to glass by 0.6 to 1.2 V, depending on the layer, so only the mean of many is a prediction. A state's shares are as the DFT code divides it among the atoms, and another division would give other shares.", "zero_of_the_shifts": "The blank only adds HfO₂ to HfO₂, which should shift nothing, yet its vacuum step lies 0.26 ± 0.05 V from that of the stack with no layer, for an unknown cause. So the zero of these shifts is unsure by about that much, and those from the blank were mostly more negative than the measured ones. This layer's mean shift is negative from the blank and positive from the stack with no layer, so the calculation doesn't show which way it moves a threshold.", "threshold_shift_of_all_cells_V": {"mean": -0.142, "standard_error": 0.07, "cells": 127, "mean_from_the_stack_with_no_layer": 0.121}, "r2SCAN": {"vacuum_step_hafnia_less_silica_eV": -2.736, "slab_gap_eV": 1.24, "highest_filled_state_shares": {"Si": 0.04, "O": 0.96, "Hf": 0.0, "Mo": 0.0, "Sc": 0.0}, "lowest_empty_state_shares": {"Si": 0.01, "O": 0.38, "Hf": 0.02, "Mo": 0.59, "Sc": 0.0}, "threshold_shift_V": 1.488, "largest_force_left_eV_per_angstrom": 0.117, "dopants": {"Mo": {"effective_coordination_number": 3.95, "oxygen_bond_angstrom": 1.788, "share_of_its_oxygens_on_Si": 0.4, "share_of_its_oxygens_on_Hf": 0.32}, "Sc": {"effective_coordination_number": 5.2, "oxygen_bond_angstrom": 2.107, "share_of_its_oxygens_on_Si": 0.36, "share_of_its_oxygens_on_Hf": 0.55}}, "Si_O_Si_bridges": 41, "oxygens_on_one_Si": 15, "O_O_bonds": 0}, "structure_from_the_learned_potentials": {"cell_angstrom": [10.5, 10.5, 30.0], "elements": "Si O O O O O O Si O Si O O Si O Si Si O O O O O O O Si O Si Si Si O Si O O Si O Si O O O Si Si O O O O O O Si Si O O O O O O Si Si O O O O O Si Si O O O O Si O Si O Si Hf O O Hf O O Hf Hf Hf O O Hf O O Hf O O O O O O Hf Hf O O Hf O O O O O O O O Hf O O Hf O O Hf Hf O O Hf O O O O O O Hf O Hf O O O Hf O O O Hf Hf Hf Hf O O O O O Hf Hf Mo Mo O Mo Mo O O O O Sc O O O O O O O O Sc O O O O O Mo O O Mo O", "tags": "11101010101011101001100101010110001111101001011000011100110100110100000121111222111222112121221211121112111222122122121122212111121221212121222211111111111111111111111111111", "positions_angstrom": [[6.52, 4.251, 11.897], [9.53, 8.381, 9.364], [3.261, 3.641, 17.185], [4.388, 4.452, 6.012], [1.152, 6.216, 10.353], [7.135, 4.186, 5.945], [1.408, 0.977, 11.404], [8.097, 5.47, 6.32], [5.556, 2.862, 11.913], [2.338, 1.19, 5.756], [6.601, 1.501, 9.7], [5.652, 2.505, 7.389], [5.239, 7.292, 9.558], [8.965, 5.484, 10.248], [5.627, 8.591, 14.949], [0.326, 8.301, 8.381], [0.14, 2.332, 16.235], [5.387, 7.601, 7.99], [7.51, 8.94, 6.923], [7.514, 9.294, 11.439], [7.936, 2.97, 16.701], [2.685, 3.723, 7.724], [7.8, 0.941, 7.514], [10.452, 1.47, 14.795], [9.202, 10.196, 5.368], [6.451, 1.616, 11.278], [0.176, 9.542, 5.699], [8.851, 2.731, 12.486], [9.549, 5.746, 5.62], [0.226, 1.612, 10.477], [6.949, 4.141, 10.369], [5.148, 8.707, 5.728], [6.307, 1.23, 8.161], [0.181, 9.492, 7.313], [2.28, 7.423, 10.328], [5.7, 5.442, 12.63], [9.727, 7.536, 11.679], [3.704, 6.755, 9.855], [7.415, 5.268, 9.211], [5.132, 10.328, 5.984], [9.864, 2.763, 11.243], [1.743, 5.409, 5.784], [5.978, 4.854, 8.226], [1.174, 0.647, 14.326], [0.517, 6.892, 7.591], [3.356, 1.961, 9.611], [4.899, 5.709, 14.023], [0.481, 6.482, 6.017], [0.49, 7.967, 5.231], [2.345, 2.781, 5.299], [3.814, 0.568, 5.439], [5.195, 8.541, 10.641], [1.688, 8.503, 9.247], [9.742, 2.499, 13.792], [2.765, 4.144, 6.154], [6.256, 7.944, 6.659], [6.655, 6.588, 9.922], [5.73, 8.948, 13.362], [8.501, 5.274, 7.896], [2.249, 8.187, 11.75], [6.557, 0.323, 5.321], [7.849, 10.387, 6.252], [5.887, 9.34, 11.818], [7.818, 1.513, 12.121], [1.267, 0.123, 5.127], [0.815, 2.409, 9.223], [5.297, 0.058, 7.61], [2.272, 2.344, 8.47], [1.971, 1.234, 7.34], [5.749, 4.013, 6.835], [7.004, 6.656, 6.04], [10.174, 6.069, 11.044], [9.92, 2.143, 24.438], [2.792, 7.656, 17.363], [6.542, 3.872, 21.094], [2.799, 3.838, 19.201], [9.614, 9.216, 19.311], [3.522, 3.892, 24.865], [2.08, 7.39, 23.343], [4.671, 5.64, 24.431], [1.781, 9.828, 12.866], [2.04, 9.103, 19.442], [1.389, 4.274, 14.73], [9.918, 5.642, 24.447], [5.92, 5.641, 22.846], [5.962, 0.39, 24.812], [0.374, 2.185, 20.745], [1.915, 3.856, 21.159], [8.771, 7.393, 24.873], [5.105, 4.402, 15.0], [8.774, 0.399, 24.873], [1.8, 0.402, 21.188], [8.772, 3.891, 24.868], [4.669, 9.138, 24.437], [0.508, 9.148, 20.751], [0.67, 9.135, 22.861], [9.809, 0.479, 21.061], [0.412, 5.489, 20.826], [4.616, 9.829, 18.792], [0.713, 3.894, 24.811], [7.061, 7.482, 21.192], [9.511, 1.902, 18.866], [9.82, 3.879, 20.731], [3.198, 9.139, 23.049], [9.79, 7.114, 20.586], [2.094, 8.696, 14.651], [2.896, 7.184, 19.458], [8.449, 2.143, 23.049], [0.714, 0.392, 24.811], [7.335, 7.392, 23.34], [8.236, 0.118, 17.473], [3.522, 7.39, 24.864], [9.921, 9.142, 24.448], [5.883, 5.753, 20.617], [8.448, 9.144, 23.062], [3.194, 5.641, 23.048], [8.361, 0.281, 19.642], [0.677, 2.141, 22.856], [4.54, 7.567, 20.557], [7.081, 0.35, 21.262], [0.668, 5.645, 22.859], [3.201, 2.139, 23.054], [5.963, 3.897, 24.812], [5.792, 2.021, 20.688], [3.523, 0.388, 24.868], [5.625, 9.235, 20.703], [7.015, 9.156, 19.184], [3.421, 0.225, 12.78], [1.571, 5.589, 19.13], [7.336, 0.393, 23.345], [1.794, 7.301, 21.194], [8.447, 5.643, 23.058], [5.962, 7.387, 24.807], [8.251, 7.511, 19.342], [7.333, 3.894, 23.339], [3.049, 0.482, 19.519], [4.669, 2.14, 24.444], [8.661, 7.675, 17.304], [5.923, 2.147, 22.861], [4.164, 2.401, 19.588], [0.712, 7.393, 24.821], [5.923, 9.136, 22.854], [2.084, 3.89, 23.339], [2.086, 0.389, 23.34], [9.082, 1.816, 17.084], [9.149, 9.0, 16.188], [7.877, 3.997, 12.772], [4.311, 2.962, 15.899], [1.8, 4.848, 13.217], [1.659, 2.084, 19.173], [4.471, 0.37, 21.065], [0.388, 9.125, 16.613], [9.17, 8.332, 14.651], [6.022, 10.398, 17.496], [2.552, 0.125, 17.208], [3.318, 5.894, 13.599], [3.346, 2.261, 14.73], [4.383, 9.287, 15.796], [6.822, 9.163, 15.885], [9.728, 0.321, 10.138], [5.342, 1.659, 16.512], [6.692, 1.392, 19.011], [3.357, 1.734, 11.563], [0.178, 5.328, 12.483], [10.123, 9.848, 12.438], [9.225, 0.559, 15.435], [5.492, 0.388, 11.626], [2.454, 3.528, 12.296], [9.265, 9.219, 11.052], [7.099, 5.934, 19.115], [4.138, 5.328, 19.599], [2.523, 9.094, 16.337], [5.404, 6.972, 14.883]]}, "structure_after_r2SCAN": {"cell_angstrom": [10.5, 10.5, 30.0], "elements": "Si O O O O O O Si O Si O O Si O Si Si O O O O O O O Si O Si Si Si O Si O O Si O Si O O O Si Si O O O O O O Si Si O O O O O O Si Si O O O O O Si Si O O O O Si O Si O Si Hf O O Hf O O Hf Hf Hf O O Hf O O Hf O O O O O O Hf Hf O O Hf O O O O O O O O Hf O O Hf O O Hf Hf O O Hf O O O O O O Hf O Hf O O O Hf O O O Hf Hf Hf Hf O O O O O Hf Hf Mo Mo O Mo Mo O O O O Sc O O O O O O O O Sc O O O O O Mo O O Mo O", "tags": "11101010101011101001100101010110001111101001011000011100110100110100000121111222111222112121221211121112111222122122121122212111121221212121222211111111111111111111111111111", "positions_angstrom": [[6.518, 4.076, 11.871], [9.509, 8.316, 9.343], [2.97, 3.223, 17.072], [4.388, 4.452, 6.012], [1.126, 6.104, 10.309], [7.135, 4.186, 5.945], [1.395, 0.77, 11.343], [8.097, 5.47, 6.32], [5.555, 2.697, 11.911], [2.338, 1.19, 5.756], [6.547, 1.358, 9.724], [5.652, 2.505, 7.389], [5.204, 7.196, 9.523], [8.925, 5.392, 10.242], [5.394, 8.262, 14.864], [0.326, 8.301, 8.381], [-0.163, 1.906, 16.273], [5.387, 7.601, 7.99], [7.51, 8.94, 6.923], [7.44, 9.111, 11.484], [7.602, 2.518, 16.607], [2.685, 3.723, 7.724], [7.8, 0.941, 7.514], [10.267, 1.084, 14.808], [9.202, 10.196, 5.368], [6.41, 1.428, 11.298], [0.176, 9.542, 5.699], [8.823, 2.515, 12.49], [9.549, 5.746, 5.62], [0.213, 1.471, 10.45], [6.924, 4.052, 10.34], [5.148, 8.707, 5.728], [6.307, 1.23, 8.161], [0.181, 9.492, 7.313], [2.259, 7.303, 10.294], [5.669, 5.223, 12.642], [9.73, 7.438, 11.652], [3.67, 6.636, 9.793], [7.412, 5.224, 9.216], [5.132, 10.328, 5.984], [9.885, 2.593, 11.297], [1.743, 5.409, 5.784], [5.978, 4.854, 8.226], [1.042, 0.3, 14.408], [0.517, 6.892, 7.591], [3.354, 1.921, 9.601], [4.792, 5.394, 13.989], [0.481, 6.482, 6.017], [0.49, 7.967, 5.231], [2.345, 2.781, 5.299], [3.814, 0.568, 5.439], [5.103, 8.462, 10.574], [1.67, 8.456, 9.28], [9.644, 2.178, 13.82], [2.765, 4.144, 6.154], [6.256, 7.944, 6.659], [6.624, 6.526, 9.94], [5.53, 8.634, 13.297], [8.501, 5.274, 7.896], [2.239, 8.008, 11.744], [6.557, 0.323, 5.321], [7.849, 10.387, 6.252], [5.814, 9.152, 11.801], [7.791, 1.311, 12.106], [1.267, 0.123, 5.127], [0.818, 2.344, 9.249], [5.297, 0.058, 7.61], [2.272, 2.344, 8.47], [1.971, 1.234, 7.34], [5.749, 4.013, 6.835], [7.004, 6.656, 6.04], [10.152, 5.979, 11.004], [9.421, 1.61, 24.296], [2.449, 7.176, 17.224], [6.082, 3.354, 20.96], [2.348, 3.317, 19.036], [9.176, 8.702, 19.203], [3.024, 3.359, 24.723], [1.581, 6.858, 23.201], [4.172, 5.107, 24.289], [1.701, 9.645, 12.812], [1.605, 8.584, 19.302], [1.25, 4.005, 14.651], [9.42, 5.109, 24.305], [5.421, 5.108, 22.704], [5.463, -0.143, 24.67], [-0.076, 1.668, 20.608], [1.449, 3.325, 21.018], [8.272, 6.861, 24.732], [4.93, 4.065, 14.952], [8.275, -0.134, 24.731], [1.34, -0.121, 21.042], [8.273, 3.358, 24.726], [4.17, 8.605, 24.295], [0.075, 8.634, 20.609], [0.171, 8.603, 22.72], [9.357, -0.042, 20.962], [-0.048, 4.955, 20.673], [4.224, 9.343, 18.664], [0.214, 3.361, 24.669], [6.599, 6.965, 21.03], [9.081, 1.439, 18.823], [9.355, 3.356, 20.64], [2.699, 8.606, 22.907], [9.302, 6.533, 20.378], [1.862, 8.314, 14.557], [2.447, 6.648, 19.307], [7.951, 1.611, 22.907], [0.215, -0.14, 24.669], [6.837, 6.86, 23.198], [7.911, -0.321, 17.353], [3.023, 6.858, 24.722], [9.422, 8.609, 24.306], [5.428, 5.237, 20.456], [7.95, 8.612, 22.92], [2.695, 5.108, 22.906], [7.939, -0.224, 19.527], [0.178, 1.608, 22.714], [4.083, 7.052, 20.392], [6.624, -0.183, 21.12], [0.169, 5.112, 22.718], [2.702, 1.607, 22.913], [5.464, 3.364, 24.67], [5.332, 1.5, 20.551], [3.024, -0.144, 24.726], [5.186, 8.713, 20.531], [6.604, 8.66, 19.014], [3.332, 0.041, 12.818], [1.126, 5.058, 18.978], [6.838, -0.139, 23.203], [1.319, 6.779, 21.043], [7.949, 5.111, 22.916], [5.463, 6.854, 24.665], [7.792, 6.988, 19.136], [6.834, 3.361, 23.198], [2.618, -0.028, 19.38], [4.17, 1.608, 24.302], [8.328, 7.218, 17.138], [5.424, 1.614, 22.719], [3.71, 1.89, 19.474], [0.214, 6.86, 24.679], [5.424, 8.604, 22.712], [1.586, 3.357, 23.197], [1.587, -0.143, 23.199], [8.738, 1.366, 17.017], [8.858, 8.571, 16.065], [7.868, 3.799, 12.756], [4.067, 2.619, 15.786], [1.697, 4.608, 13.153], [1.221, 1.567, 19.03], [4.018, -0.162, 20.935], [0.087, 8.707, 16.518], [8.895, 7.916, 14.529], [5.635, 9.976, 17.359], [2.238, -0.306, 17.121], [3.23, 5.615, 13.533], [3.11, 1.998, 14.572], [4.125, 8.903, 15.74], [6.583, 8.849, 15.782], [9.679, 0.221, 10.109], [5.032, 1.259, 16.368], [6.262, 0.89, 18.891], [3.324, 1.535, 11.526], [0.114, 5.175, 12.422], [10.045, 9.742, 12.421], [8.999, 0.147, 15.345], [5.446, 0.222, 11.698], [2.345, 3.296, 12.219], [9.198, 9.11, 11.03], [6.584, 5.449, 18.913], [3.671, 4.797, 19.5], [2.241, 8.66, 16.245], [5.248, 6.644, 14.889]]}, "run_times": ["melt and quench of 2 cells with the learned potential PET-MAD, 64 runs (173 atoms): 3,276 to 6,754 s each on 4 vCPUs (AMD EPYC).", "r²SCAN relaxation, 128 runs (173 atoms): 110 to 1,056 s each on 16 vCPUs (AMD EPYC, Intel Xeon).", "HSE06 single point, 4 runs (173 atoms): 512 to 878 s each on 16 vCPUs (AMD EPYC, Intel Xeon)."]}